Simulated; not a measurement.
{"formula": "LiZnAs", "space_group": "F-43m", "property": "refractive index and optical absorption", "method": {"name": "r²SCAN by independent particles, moved to HSE06's gap, without excitons, local fields, phonons or spin–orbit coupling", "program": "dft", "known_error": "In our tests on 54 crystals with direct gaps over 1.2 eV, it missed the refractive index measured below the gap by 3% on average, while Abbe numbers were about a quarter too high, and absorption near the edge was often only half the measured."}, "notes": ["The onsets share the error of HSE06's gap. In our tests on 150 semiconductors to which it gave 1 to 4 eV, HSE06 missed the measured gap by 0.3 eV on average, and was up to about 1 eV too narrow in ionic ones.", "The remaining notes are on the crystal's structure and ground state.", "The gap in r²SCAN is typically 20 to 30% too narrow, by our tests."], "caution": "Some of these results are doubtful; see the notes after them.", "structure": {"cell": {"a": 5.905}, "sites": [["Li", "4a", 0, 0, 0], ["Zn", "4b", 0.5, 0.5, 0.5], ["As", "4c", 0.25, 0.25, 0.25]], "relaxed_in": "r²SCAN", "starting_structure": "a calculated one from the Materials Project"}, "values": {"refractive_index_at_long_wavelengths": 3.1, "electronic_permittivity": 9.59, "refractive_index_at_589_nm": 3.55, "abbe_number": null, "onset_of_direct_absorption_at_1_per_μm_eV": 1.64, "onset_above_band_gap_eV": 0.04, "onset_of_direct_absorption_at_10_per_μm_eV": 2.54, "direct_absorption_at_589_nm_per_μm": 4.7, "efficiency_of_an_ideal_solar_cell_0.5_μm_thick_by_direct_absorption_percent": 28.3}, "ground_state": {"method": "r²SCAN", "program": "dft", "energy_above_hull_meV_per_atom": 0, "magnetic_order": "none"}, "notes_on_the_results": {"notes": ["Every transition is moved up by 0.38 eV, which makes the least direct gap 1.59 eV, as in HSE06. That is also its band gap.", "The transition across r²SCAN's least direct gap, at Γ, is allowed: its Kane energy 2|p|²/m is 13.59 eV, as a mean over polarisations. That is summed over the 3 transitions within about 0.03 eV of the lowest.", "Up to 9 eV, the mean ε₂, smoothed, has a peak of 28 at 4.9 eV.", "Light of 589 nm lies above the direct gap, so the index there is the real part of a complex one, which we haven't tested and which can change fast with the wavelength. The index rises by 0.2732 from 656 to 486 nm, for an Abbe number of 9.3, which doesn't count, since the crystal absorbs at or near those wavelengths.", "Sunlight (AM1.5G) offers 25.7 mA/cm² above the band gap of 1.59 eV, of which a film 500 nm thick on a mirror, with no reflection at its front, absorbs 23.8. With only the radiative loss of a perfect absorber with that gap, a film's efficiency would be 28.3%.", "Spin–orbit coupling, which is left out, narrows the band gap by 0.09 eV, and may move the onsets by as much.", "The remaining notes are on the crystal's structure and ground state.", "Learned potentials relaxed some other structures of this formula and put them higher, and DFT didn't calculate them, so one may still be lower."]}, "run_times": {"this_property": ["HSE06 single point with band energies (3 atoms, 7×7×7 k-mesh, bands at 2 k-points): 13 s on 16 vCPUs (AMD EPYC).", "r²SCAN single point with independent-particle optics, 2 runs (3 atoms, 7×7×7 k-mesh): 3 s (1 k-point for the optics, 5 empty bands) and 5 s (12 empty bands) on 4 vCPUs (AMD EPYC).", "Together these used 4.0 vCPU-minutes."]}}